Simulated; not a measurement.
{"material": "Pb on InGaAs₂(001)", "family": "semiconductors under one contact", "design": {"semiconductor": "InGaAs2", "face": "(001)", "contact": "Pb"}, "name": "Pb on InGaAs₂(001)", "semiconductor": "InGaAs2", "semiconductor_face": "(001)", "contact": "Pb", "contact_structure": "fcc", "contact_space_group": "Fm-3m", "spin": "none, so any magnetic order is left out", "terminating_element": null, "segregated_element": null, "method": "Periodic cells of alternating semiconductor and contact, each with two interfaces and its own orientation of the contact, which takes the strain. The learned potential PET-MAD chose each cell's endings and arrangement. Our DFT code then relaxed all but the semiconductor's middle in r²SCAN (PAW, 480 eV). A barrier joins r²SCAN's Fermi level to the bulk's HSE06 band edges through the electrostatic potential in that middle, with spin–orbit coupling in the valence edge. It and the interface energy are means of the cell's two interfaces. The interface energy is against the bulk semiconductor and the strained contact, whose strain energy is the learned potential's, at the chemical potentials given, which are in the middle of any range that is left free, and against the pure element for any added atoms. That with no reservoir has each cell at the potentials that favour it least, of those that the two crystals allow with the difference between the two mixed elements held as given. A relaxation has settled once its forces are under 0.12 eV/Å and the next step promises under 0.03 eV, or once they are under 0.35 eV/Å and two steps have gained under 0.03 eV.", "check_against_measurements": {"summary": "The calculated electron barriers were compared with 84 published values, for cleanly laid metals and a few silicides on 16 semiconductors, and their difference between two semiconductors under one contact was 0.42 eV off (root mean square), or 0.38 eV without two partly finished cases. Diamond, SiC, GaN and ZnO were then set aside, as their barriers had been 0.6 to 1.2 eV off in separate checks of changing the contact, and on the other eleven it was 0.30 eV off, against 0.58 eV for predicting none, with barriers that were 0.16 eV too low on average, and nearly 0.4 eV on ZnS, ZnTe and CdTe. The difference between two contacts on one III–V crystal was worse than predicting none, and so was that between two nitrides or other such compounds on Si or Ge. On Ge, counting a later comparison, six of the seven contacts that were calculated under 0.35 eV measure 0.49 to 0.60. The ordered alloys, InAs, GaSb, AlSb, AlP, BP, BAs, BeTe, CdSe, the polar faces of CdS, compound contacts on any of these but Si and Ge, hole barriers, interface energies and the effect of changing the face are unchecked.", "properties": {"electron barrier": {"bar": "missed, with an error in a change of 0.42 eV, against a bar of 0.40 and 1.50 for predicting no change, once two partly finished cases are counted", "least_change_taken_as_resolved": "0.45 eV"}}, "failed": {"a barrier's change between two contacts on one III–V crystal": "an error in a change of 0.22 eV, against a bar of 0.40 and 0.17 for predicting no change", "a barrier's change between two nitrides or other such compounds on Si or Ge": "an error in a change of 0.36 eV, against a bar of 0.40 and 0.26 for predicting no change"}}, "notes": ["arsenic's chemical potential is against its layers as r²SCAN relaxed them, which lie much further apart than in grey arsenic", "every interface is clean and at 0 K; the search lets the outer 3 to 4 Å of each crystal mix, which for a reactive metal can take up most or all of the contact, as that may be only 11 Å thick", "the search is short and can miss the lowest arrangement, and the barriers have no image lowering or band bending", "the k-mesh is shifted to leave out the zone's centre, so states at a band's very edge aren't sampled; a negative barrier means that the Fermi level lies in the band, and its size is rough", "VASP supplied the band edges' small steps from the k-mesh to the true extrema, and the spin–orbit shift", "the two mixed elements' chemical potentials differ as the energies of formation of InAs and GaAs do, or as nearly as the contact allows", "InGaAs₂ is an ordered crystal, which stands for the alloy with equal parts"], "caution": "Some of these results are doubtful; see the notes after them.", "electron_barrier_eV": 0.12, "hole_barrier_eV": 0.4, "hse06_band_gap_eV": 0.52, "interface_energy_J_per_m2": 0.48, "interface_energy_with_no_reservoir_J_per_m2": 0.65, "values_are": "means over the cells", "cells_without_a_result": 0, "barrier_standard_error_eV": 0.1, "barrier_standard_error_is": "from the 0.14 eV by which such a contact's cells usually scatter", "chemical_potentials_against_the_elements_eV": {"In": -0.36, "Ga": -0.49, "As": -0.36, "Pb": 0.0}, "cells": [{"contact_face": "(100)", "contact_strains_percent": [5.2, 5.2], "area_angstrom2": 69.0, "formula": "As36Ga16In16Pb29", "electron_barrier_eV": 0.15, "hole_barrier_eV": 0.37, "interface_energy_J_per_m2": 0.47, "k_mesh": [4, 4, 1], "largest_force_eV_per_angstrom": 0.041, "relaxation_settled": true, "thickest_mixed_layer_angstrom": 0.0, "contact_atoms": 29, "contact_atoms_over_3.6_angstrom_from_the_semiconductors": 21, "structure_from_the_learned_potential": {"lattice_angstrom": [[8.308, 0.0, 0.0], [0.0, 8.308, 0.0], [3.833, 0.763, 39.739]], "species": ["Pb", "Pb", "Pb", "Pb", "Pb", "Pb", "Pb", "Pb", "Pb", "Pb", "As", "As", "As", "As", "In", "In", "In", "In", "As", "As", "As", "As", "Ga", "Ga", "Ga", "Ga", "As", "As", "As", "As", "In", "In", "In", "In", "As", "As", "As", "As", "Ga", "Ga", "Ga", "Ga", "As", "As", "As", "As", "In", "In", "In", "In", "As", "As", "As", "As", "Ga", "Ga", "Ga", "Ga", "As", "As", "As", "As", "In", "In", "In", "In", "As", "As", "As", "As", "Ga", "Ga", "Ga", "Ga", "As", "As", "As", "As", "Pb", "Pb", "Pb", "Pb", "Pb", "Pb", "Pb", "Pb", "Pb", "Pb", "Pb", "Pb", "Pb", "Pb", "Pb", "Pb", "Pb", "Pb", "Pb"], "cartesian_positions_angstrom": [[6.785, 4.714, -16.708], [5.421, 7.833, -16.764], [2.091, 6.341, -16.547], [3.49, 2.956, -16.52], [0.511, 1.293, -16.478], [6.142, 2.093, -14.653], [8.284, 7.727, -13.699], [4.176, 4.736, -13.675], [0.055, 4.499, -13.679], [4.113, 7.945, -13.636], [2.001, 8.299, -11.898], [6.232, 8.258, -11.868], [2.136, 4.179, -11.891], [6.257, 4.214, -11.88], [2.075, 2.085, -10.302], [2.076, 6.24, -10.254], [6.237, 2.086, -10.307], [6.235, 6.231, -10.184], [4.157, 2.077, -8.692], [0.002, 2.089, -8.684], [4.138, 6.236, -8.632], [0.02, 6.236, -8.626], [0.008, 0.018, -7.293], [8.31, 4.151, -7.286], [4.161, 0.014, -7.291], [4.153, 4.146, -7.296], [6.239, 8.314, -5.923], [6.23, 4.149, -5.923], [2.084, 0.006, -5.922], [2.081, 4.148, -5.921], [6.231, 6.231, -4.323], [6.231, 2.077, -4.323], [2.077, 6.231, -4.323], [2.077, 2.077, -4.323], [0.0, 6.231, -2.726], [8.308, 2.077, -2.726], [4.154, 6.231, -2.726], [4.154, 2.077, -2.726], [0.0, 0.0, -1.363], [8.308, 4.154, -1.363], [4.154, 0.0, -1.363], [4.154, 4.154, -1.363], [6.231, 8.308, 0.0], [6.231, 4.154, 0.0], [2.077, 0.0, 0.0], [2.077, 4.154, 0.0], [6.231, 6.231, 1.597], [6.231, 2.077, 1.597], [2.077, 6.231, 1.597], [2.077, 2.077, 1.597], [0.0, 6.231, 3.195], [8.308, 2.077, 3.195], [4.154, 6.231, 3.195], [4.154, 2.077, 3.195], [0.0, 0.0, 4.557], [8.308, 4.154, 4.557], [4.154, 0.0, 4.557], [4.154, 4.154, 4.557], [6.239, 8.305, 5.925], [6.238, 4.145, 5.925], [2.071, 0.0, 5.926], [2.07, 4.147, 5.923], [2.06, 6.226, 7.516], [6.241, 6.225, 7.518], [6.237, 2.07, 7.529], [2.064, 2.076, 7.53], [4.15, 6.225, 9.088], [4.152, 2.073, 9.111], [8.306, 6.224, 9.151], [8.305, 2.07, 9.164], [4.169, 4.16, 10.453], [4.136, 8.291, 10.449], [0.008, 4.15, 10.534], [8.299, 8.296, 10.532], [2.126, 4.135, 11.866], [6.178, 8.3, 11.859], [6.214, 4.199, 11.885], [2.093, 8.244, 11.881], [5.71, 2.085, 13.58], [2.587, 2.038, 13.594], [2.468, 6.184, 13.713], [5.845, 6.26, 13.717], [8.314, 6.231, 16.004], [1.551, 3.02, 16.449], [6.748, 1.09, 16.412], [4.675, 4.46, 16.347], [3.561, 8.016, 16.359], [1.008, 0.323, 18.439], [5.796, 6.843, 18.46], [2.501, 5.594, 18.566], [7.27, 3.772, 18.405], [4.147, 2.088, 18.597], [6.799, 1.163, 20.851], [3.574, 7.981, 20.973], [8.126, 6.081, 20.899], [4.841, 4.689, 21.023], [1.631, 2.902, 20.963]]}, "structure_relaxed_in_r2scan": {"lattice_angstrom": [[8.308, 0.0, 0.0], [0.0, 8.308, 0.0], [3.781, 0.772, 39.715]], "species": ["Pb", "Pb", "Pb", "Pb", "Pb", "Pb", "Pb", "Pb", "Pb", "Pb", "As", "As", "As", "As", "In", "In", "In", "In", "As", "As", "As", "As", "Ga", "Ga", "Ga", "Ga", "As", "As", "As", "As", "In", "In", "In", "In", "As", "As", "As", "As", "Ga", "Ga", "Ga", "Ga", "As", "As", "As", "As", "In", "In", "In", "In", "As", "As", "As", "As", "Ga", "Ga", "Ga", "Ga", "As", "As", "As", "As", "In", "In", "In", "In", "As", "As", "As", "As", "Ga", "Ga", "Ga", "Ga", "As", "As", "As", "As", "Pb", "Pb", "Pb", "Pb", "Pb", "Pb", "Pb", "Pb", "Pb", "Pb", "Pb", "Pb", "Pb", "Pb", "Pb", "Pb", "Pb", "Pb", "Pb"], "cartesian_positions_angstrom": [[7.003, 4.895, -16.782], [5.462, 7.869, -16.827], [2.006, 6.184, -16.654], [3.484, 2.937, -16.636], [0.595, 1.243, -16.729], [6.296, 2.102, -14.797], [8.246, 7.798, -13.701], [4.19, 4.665, -13.702], [0.051, 4.501, -13.624], [4.03, 7.942, -13.677], [1.971, 8.311, -11.856], [6.165, 8.259, -11.893], [2.16, 4.136, -11.867], [6.236, 4.211, -11.848], [2.082, 2.07, -10.26], [2.074, 6.224, -10.28], [6.222, 2.068, -10.32], [6.218, 6.246, -10.201], [4.168, 2.07, -8.669], [-0.016, 2.079, -8.682], [4.128, 6.236, -8.634], [0.013, 6.229, -8.644], [0.004, 0.005, -7.296], [8.298, 4.147, -7.292], [4.153, 0.005, -7.282], [4.146, 4.149, -7.292], [6.236, 8.31, -5.923], [6.224, 4.152, -5.923], [2.076, 0.007, -5.919], [2.07, 4.148, -5.924], [6.231, 6.231, -4.323], [6.231, 2.077, -4.323], [2.077, 6.231, -4.323], [2.077, 2.077, -4.323], [0.0, 6.231, -2.726], [8.308, 2.077, -2.726], [4.154, 6.231, -2.726], [4.154, 2.077, -2.726], [0.0, 0.0, -1.363], [8.308, 4.154, -1.363], [4.154, 0.0, -1.363], [4.154, 4.154, -1.363], [6.231, 8.308, 0.0], [6.231, 4.154, 0.0], [2.077, 0.0, 0.0], [2.077, 4.154, 0.0], [6.231, 6.231, 1.597], [6.231, 2.077, 1.597], [2.077, 6.231, 1.597], [2.077, 2.077, 1.597], [0.0, 6.231, 3.195], [8.308, 2.077, 3.195], [4.154, 6.231, 3.195], [4.154, 2.077, 3.195], [0.0, 0.0, 4.557], [8.308, 4.154, 4.557], [4.154, 0.0, 4.557], [4.154, 4.154, 4.557], [6.236, 8.307, 5.926], [6.235, 4.153, 5.928], [2.073, 0.002, 5.929], [2.072, 4.155, 5.926], [2.063, 6.23, 7.529], [6.24, 6.231, 7.529], [6.235, 2.074, 7.527], [2.069, 2.08, 7.531], [4.151, 6.229, 9.108], [4.154, 2.074, 9.115], [8.305, 6.231, 9.158], [8.304, 2.075, 9.147], [4.165, 4.155, 10.48], [4.139, 8.302, 10.479], [-0.014, 4.147, 10.526], [8.297, 8.314, 10.529], [2.094, 4.121, 11.847], [6.197, 8.324, 11.864], [6.217, 4.2, 11.888], [2.08, 8.269, 11.872], [5.738, 2.101, 13.631], [2.612, 2.049, 13.608], [2.539, 6.179, 13.65], [5.826, 6.28, 13.713], [8.435, 6.349, 16.159], [1.59, 2.903, 16.526], [6.807, 1.142, 16.518], [4.693, 4.519, 16.394], [3.368, 7.85, 16.463], [0.98, 0.352, 18.6], [5.799, 6.924, 18.455], [2.436, 5.476, 18.591], [7.316, 3.907, 18.358], [4.168, 2.031, 18.424], [6.711, 1.072, 20.849], [3.472, 7.978, 20.834], [8.157, 6.088, 20.929], [4.915, 4.583, 20.838], [1.759, 2.937, 21.101]]}}, {"contact_face": "(111)", "contact_strains_percent": [-0.2, -4.0], "area_angstrom2": 51.8, "formula": "As27Ga12In12Pb22", "electron_barrier_eV": 0.1, "hole_barrier_eV": 0.42, "interface_energy_J_per_m2": 0.5, "rough_electron_barriers_at_the_semiconductors_upper_and_lower_faces_from_the_field_in_its_middle_eV": [0.2, 0.0], "k_mesh": [6, 4, 1], "largest_force_eV_per_angstrom": 0.05, "relaxation_settled": true, "thickest_mixed_layer_angstrom": 0.0, "contact_atoms": 22, "contact_atoms_over_3.6_angstrom_from_the_semiconductors": 16, "structure_from_the_learned_potential": {"lattice_angstrom": [[4.154, 4.154, 0.0], [-8.308, 4.154, 0.0], [1.286, 1.384, 39.252]], "species": ["Pb", "Pb", "Pb", "Pb", "Pb", "Pb", "Pb", "Pb", "As", "As", "As", "In", "In", "In", "As", "As", "As", "Ga", "Ga", "Ga", "As", "As", "As", "In", "In", "In", "As", "As", "As", "Ga", "Ga", "Ga", "As", "As", "As", "In", "In", "In", "As", "As", "As", "Ga", "Ga", "Ga", "As", "As", "As", "In", "In", "In", "As", "As", "As", "Ga", "Ga", "Ga", "As", "As", "As", "Pb", "Pb", "Pb", "Pb", "Pb", "Pb", "Pb", "Pb", "Pb", "Pb", "Pb", "Pb", "Pb", "Pb"], "cartesian_positions_angstrom": [[-0.361, 4.214, -16.224], [-3.681, 3.472, -16.151], [-1.196, 0.862, -16.259], [2.135, 1.754, -16.253], [-2.789, 6.779, -16.266], [0.015, 1.53, -13.203], [-4.151, 5.524, -13.278], [0.001, 5.548, -13.226], [2.11, 4.096, -12.015], [-2.078, 4.093, -11.978], [-6.248, 4.088, -12.02], [-2.08, 1.975, -10.247], [-6.219, 6.141, -10.271], [-2.082, 6.157, -10.258], [-0.004, 6.243, -8.659], [0.01, 2.088, -8.668], [-4.155, 6.244, -8.66], [-4.151, 4.169, -7.287], [0.003, 0.018, -7.289], [0.002, 4.166, -7.289], [-6.228, 4.154, -5.925], [2.081, 4.155, -5.926], [-2.074, 4.154, -5.925], [-2.077, 6.231, -4.323], [2.077, 2.077, -4.323], [-2.077, 2.077, -4.323], [0.0, 6.231, -2.726], [-4.154, 6.231, -2.726], [0.0, 2.077, -2.726], [-4.154, 4.154, -1.363], [0.0, 0.0, -1.363], [0.0, 4.154, -1.363], [-6.231, 4.154, 0.0], [2.077, 4.154, 0.0], [-2.077, 4.154, 0.0], [-2.077, 6.231, 1.597], [2.077, 2.077, 1.597], [-2.077, 2.077, 1.597], [0.0, 6.231, 3.195], [-4.154, 6.231, 3.195], [0.0, 2.077, 3.195], [-4.154, 4.154, 4.557], [0.0, 0.0, 4.557], [0.0, 4.154, 4.557], [-6.226, 4.144, 5.93], [2.077, 4.151, 5.915], [-2.082, 4.154, 5.93], [-2.105, 2.067, 7.519], [-6.211, 6.234, 7.515], [-2.077, 6.225, 7.544], [-0.003, 2.076, 9.087], [-0.001, 6.193, 9.154], [-4.158, 6.256, 9.144], [-4.165, 4.151, 10.466], [-0.015, 4.081, 10.513], [-0.003, 0.06, 10.496], [-6.214, 4.144, 11.881], [-2.122, 4.113, 11.886], [2.079, 4.134, 11.89], [-2.759, 2.025, 13.654], [-5.453, 6.208, 13.575], [-1.985, 6.209, 13.711], [0.039, 2.716, 14.783], [2.937, 5.075, 17.174], [-2.817, 6.789, 17.098], [-3.662, 3.515, 17.22], [-6.149, 5.912, 17.146], [-0.379, 4.426, 17.334], [-4.271, 5.383, 20.132], [-1.021, 6.265, 20.216], [1.489, 3.668, 20.186], [-3.492, 8.697, 20.03], [-1.843, 2.862, 20.098]]}, "structure_relaxed_in_r2scan": {"lattice_angstrom": [[4.154, 4.154, 0.0], [-8.308, 4.154, 0.0], [1.251, 1.361, 39.202]], "species": ["Pb", "Pb", "Pb", "Pb", "Pb", "Pb", "Pb", "Pb", "As", "As", "As", "In", "In", "In", "As", "As", "As", "Ga", "Ga", "Ga", "As", "As", "As", "In", "In", "In", "As", "As", "As", "Ga", "Ga", "Ga", "As", "As", "As", "In", "In", "In", "As", "As", "As", "Ga", "Ga", "Ga", "As", "As", "As", "In", "In", "In", "As", "As", "As", "Ga", "Ga", "Ga", "As", "As", "As", "Pb", "Pb", "Pb", "Pb", "Pb", "Pb", "Pb", "Pb", "Pb", "Pb", "Pb", "Pb", "Pb", "Pb"], "cartesian_positions_angstrom": [[-0.465, 4.195, -16.202], [-3.772, 3.377, -16.147], [-1.302, 0.784, -16.34], [2.028, 1.614, -16.201], [-2.872, 6.662, -16.35], [0.041, 1.52, -13.237], [-4.124, 5.508, -13.284], [0.028, 5.471, -13.217], [2.161, 4.102, -11.975], [-2.075, 4.112, -11.927], [-6.21, 4.123, -11.973], [-2.068, 1.991, -10.246], [-6.214, 6.164, -10.255], [-2.071, 6.191, -10.253], [0.007, 6.25, -8.647], [0.014, 2.098, -8.65], [-4.144, 6.257, -8.644], [-4.143, 4.176, -7.285], [0.008, 0.024, -7.281], [0.006, 4.175, -7.283], [-6.222, 4.156, -5.925], [2.084, 4.157, -5.924], [-2.07, 4.156, -5.923], [-2.077, 6.231, -4.323], [2.077, 2.077, -4.323], [-2.077, 2.077, -4.323], [0.0, 6.231, -2.726], [-4.154, 6.231, -2.726], [0.0, 2.077, -2.726], [-4.154, 4.154, -1.363], [0.0, 0.0, -1.363], [0.0, 4.154, -1.363], [-6.231, 4.154, 0.0], [2.077, 4.154, 0.0], [-2.077, 4.154, 0.0], [-2.077, 6.231, 1.597], [2.077, 2.077, 1.597], [-2.077, 2.077, 1.597], [0.0, 6.231, 3.195], [-4.154, 6.231, 3.195], [0.0, 2.077, 3.195], [-4.154, 4.154, 4.557], [0.0, 0.0, 4.557], [0.0, 4.154, 4.557], [-6.226, 4.144, 5.928], [2.076, 4.152, 5.912], [-2.082, 4.156, 5.926], [-2.102, 2.069, 7.519], [-6.21, 6.235, 7.515], [-2.072, 6.225, 7.548], [-0.002, 2.076, 9.081], [0.005, 6.183, 9.154], [-4.155, 6.264, 9.139], [-4.159, 4.152, 10.46], [-0.002, 4.077, 10.524], [-0.004, 0.062, 10.501], [-6.218, 4.146, 11.85], [-2.112, 4.092, 11.866], [2.088, 4.134, 11.888], [-2.823, 2.009, 13.664], [-5.391, 6.179, 13.56], [-2.006, 6.213, 13.684], [-0.005, 2.906, 14.602], [2.974, 5.062, 17.105], [-2.806, 6.789, 17.139], [-3.657, 3.456, 17.257], [-6.196, 5.894, 16.89], [-0.294, 4.288, 17.386], [-4.337, 5.418, 20.084], [-1.077, 6.292, 20.117], [1.566, 3.691, 20.278], [-3.474, 8.721, 19.959], [-1.867, 2.903, 20.054]]}}], "notes_on_the_results": {"notes": ["in cells 1 and 2 the two interfaces together are rich in the semiconductor's anions, as the search could choose among a face's endings and add atoms; a real contact with fewer to draw on could have another barrier", "at electron barriers under 0.17 eV the Fermi level is inside r²SCAN's own conduction band, whose electrons may hold the barrier up", "the search could add or remove atoms at the chemical potentials given, as if from a reservoir, and the interface energy includes what that gained; had the two crystals been their only source, with pure elements left over or the alloy's proportions shifted, the same cells would give 0.65 J/m², or less if those elements reacted in turn", "along (001) this ordered alloy is a stack of pure planes, and the search tried only three of each face's four endings, so which parent compound's layer meets the contact, and a surplus of up to a plane, may come from that limit or from only a slight preference", "the calculated gap is 0.2 to 0.4 eV narrower than the measured one"]}, "run_times": ["structure search with the learned potential PET-MAD, 2 runs (73 to 97 atoms): 256 to 282 s each on 16 vCPUs (Intel Xeon).", "r²SCAN relaxation in our DFT code, 2 runs (73 to 97 atoms): 70 to 111 s each on 16 vCPUs (AMD EPYC).", "r²SCAN single point in our DFT code (97 atoms): 572 s on 16 vCPUs (AMD EPYC).", "r²SCAN single point in our DFT code (73 atoms): 121 s on 16 vCPUs (AMD EPYC)."]}